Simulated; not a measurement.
{"formula": "Zr2Mn2Si2C", "space_group": "C2/m", "property": "orbital make-up of the electronic states", "method": {"name": "r²SCAN, with Löwdin's projections of the states", "program": "our DFT code", "known_error": "In our tests on 61 crystals, our DFT code and VASP agreed within 0.05 eV on a centre and 1 point on a share nine times in ten, but another choice of orbitals often changes a share by 10 to 60% of itself, and typically moves a centre by 0.1 eV, or by 0.3 for an early metal's d and 0.7 for a metal's p."}, "notes": ["Our DFT code projects the states on free atoms' orbitals, made orthogonal by Löwdin's method, and our own script averages over energy, so counts and shares are approximate.", "A shell's centre is the mean energy of the middle 80% of its filled states, over all its element's atoms, and its marks are the means around their 10% and 90% points. Its count includes its share of the bonds, so a formally empty shell has one too.", "Energies are from the Fermi level, and states are counted down to −12 eV, or −17 for Zr 4d, Si 3p and C 2p. A shell may have gaps between its marks, so its centre is a mean and needn't be a level. Weight in a distant band can pull a mark far out, and the centre too.", "Densities of states are of both spins, and are converged to about 5%, except beside narrow peaks and in dips. Those at the Fermi level are averaged over about 0.1 eV, so beside a steep edge they take in its tail.", "The rest of the states lies in shells that aren't named, such as most elements' outer s, or in no orbital, as between the atoms. Most metals' empty p shells aren't projected on, so their neighbours' counts and shares take in part of that weight.", "The remaining notes are on the crystal's structure and ground state.", "r²SCAN can give a metal moments that are too large, or that the real one lacks, and can choose the wrong order."], "values": {"filled_shells": {"Zr 4d": {"electrons_per_atom": 3.1, "centre_eV": -2.71, "lower_mark_eV": null, "upper_mark_eV": -0.5}, "Mn 3d": {"electrons_per_atom": 5.9, "centre_eV": -2.35, "lower_mark_eV": -4.7, "upper_mark_eV": -0.6}, "Si 3p": {"electrons_per_atom": 3.0, "centre_eV": -3.66, "lower_mark_eV": -6.5, "upper_mark_eV": -1.6}, "C 2p": {"electrons_per_atom": 3.3, "centre_eV": -4.1, "lower_mark_eV": -5.4, "upper_mark_eV": -2.1}}, "states_at_the_fermi_level_per_eV_per_atom": 0.44, "mean_states_per_eV_per_atom_in_ranges_from_the_fermi_level": {"−1.5 to 0 eV": 0.66, "−0.3 to 0 eV": 0.52, "0 to 0.3 eV": 0.36, "0 to 1.5 eV": 0.51}, "shares_at_the_fermi_level_percent": {"Mn 3d": 53, "Zr 4d": 31, "Si 3p": 7, "C 2p": 4, "the rest": 5}, "states_at_the_fermi_level_per_eV_per_atom_of_its_element": {"Zr 4d": 0.48, "Mn 3d": 0.82, "Si 3p": 0.11, "C 2p": 0.12}}, "structure": {"cell": {"a": 10.228, "b": 3.633, "c": 6.529, "beta": 125.47}, "sites": [["Zr", "4i", 0.435, 0, 0.7099], ["Mn", "4i", 0.2068, 0, 0.0924], ["Si", "4i", 0.1417, 0, 0.672], ["C", "2a", 0, 0, 0]], "relaxed_in": "r²SCAN", "starting_structure": "a calculated one from the Alexandria database"}, "ground_state": {"method": "r²SCAN", "program": "our DFT code", "energy_above_hull_meV_per_atom": 65, "magnetic_order": "antiferromagnetic"}, "notes_on_the_results": {"notes": ["Part of Zr 4d lies far down, among the s bands, which pull its lower mark down to −7.4 eV, so that isn't given as a value.", "Within 1.5 eV of the Fermi level the density of states, per eV and atom and averaged over about 0.1 eV, is highest (0.92) at −1.30 eV. Within 1.5 eV of the Fermi level it is lowest (0.34) at +0.15 eV."]}, "run_times": {"this_property": ["Our DFT code, r²SCAN single point with density of states (14 atoms, 400 k-points, 2,527-point k-mesh for the density of states, spin-polarised): 2.9 min on 16 vCPUs (AMD EPYC)."]}}